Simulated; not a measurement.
{"formula": "FeSb2O6", "space_group": "P4_2/mnm", "property": "surface energy and work function", "of": {"face": "(1 1 0)", "termination": "3 O, with Fe2Sb4O6 at 1.29 Å beneath it as cut"}, "method": {"name": "r²SCAN on a slab", "program": "dft", "known_error": "In our r²SCAN tests on four faces of Fe and Ni, work functions were 0.25 to 1.0 eV too low, and Fe's mean surface energy matched measurement; other magnets' are untested."}, "notes": ["The slab was started in the crystal's magnetic order, and no other was tried at the face.", "The surface stress is rough: in our test on one face of a metal, it went from 0.8 to 1.9 N/m with the mesh and the thickness.", "The moments are sizes, for each element's outermost atoms, however deep those lie. Each is within a sphere whose radius is about 0.4 of its atom's shortest bond, so a change in that bond at the face changes the value by that alone.", "The cut breaks 6.4 Sb–O (2.00 Å) and 3.2 Fe–O (2.05 Å) bonds per nm², for the two new faces together.", "The slab's atoms weren't shaken in DFT, so any distortion that orders the orbitals at the face may have been missed. In our tests with a U on six faces whose ions have a choice of orbitals, shaking lowered two surface energies, by 12 and 23%.", "The slab is bare and stoichiometric. A learned potential (PET-OMat) chose its cut and starting positions, from which r²SCAN relaxed it. A reconstruction may have been missed, and no other thickness was tried.", "The values leave out spin–orbit coupling.", "The remaining notes are on the crystal's structure and ground state.", "Without a U, r²SCAN can turn an insulating oxide or halide with moments into a metal.", "r²SCAN can give a metal moments that are too large, or that the real one lacks, and can choose the wrong order."], "caution": "Some of these results are doubtful; see the notes after them.", "structure": {"cell": {"a": 4.685, "c": 9.411}, "sites": [["Fe", "2a", 0, 0, 0], ["Sb", "4e", 0, 0, 0.3324], ["O", "4f", 0.3099, 0.3099, 0], ["O", "8j", 0.3022, 0.3022, 0.3283]], "relaxed_in": "r²SCAN", "starting_structure": "a calculated one from the Materials Project", "slab": {"atoms": 72, "thickness_A": 13.3, "surface_cell": {"a": 6.63, "b": 9.41, "gamma": 90.0}}}, "values": {"surface_energy_J_per_m2": 0.79, "work_function_eV": 5.71, "tensile_surface_stress_averaged_over_directions_N_per_m": 1.2, "outer_atoms_move_out_from_slab_middle_A": {"O": {"least": -0.08, "greatest": 0.05}}, "moment_within_spheres_of_topmost_atoms_μB": {"Fe": 3.71}, "their_moment_within_spheres_in_the_crystal_μB": {"Fe": 3.54}}, "ground_state": {"method": "r²SCAN", "program": "dft", "energy_above_hull_meV_per_atom": 16, "magnetic_order": "ferromagnetic", "kind_of_order_is_decided_in_this_method": false}, "notes_on_the_results": {"notes": ["In r²SCAN+U (U = 2.5 eV on Fe) the crystal is a metal. Here it's relaxed and cut without the U, which our slabs keep only for closed shells, or for magnets with a clear gap. The slab's d or f electrons may still have settled in other orbitals than the crystal's, which isn't checked directly.", "The remaining notes are on the crystal's structure and ground state.", "Learned potentials relaxed some other structures of this formula and put them higher, and DFT didn't calculate them, so one may still be lower.", "The magnetic order is undecided, since the lowest states are too close to rank with confidence."]}, "run_times": {"this_property": ["The learned potential PET-OMat, first guess at the structure, which DFT may not use (18 atoms): 8 s on 4 vCPUs (Intel Xeon).", "The learned potential PET-OMat, screening and relaxations of candidate slabs, 4 runs: from 55 s (at most 96 atoms, 1 face) to 3.9 min (at most 96 atoms, 12 faces) on 16 vCPUs, summing to 8.2 min.", "r²SCAN relaxation in a fixed cell (72 atoms, 24 k-points, spin-polarised, cell with vacuum, 8 steps): 5.8 min on 16 vCPUs (AMD EPYC).", "r²SCAN single point (72 atoms, 54 k-points, spin-polarised, cell with vacuum): 6.8 min on 16 vCPUs (AMD EPYC).", "r²SCAN single point (18 atoms, 1,080 k-points, spin-polarised): 4.7 min on 4 vCPUs (Intel Xeon 6975P-C).", "r²SCAN relaxation in a fixed cell (36 atoms, 64 k-points, spin-polarised, cell with vacuum, 6 steps): 1.9 min on 16 vCPUs (Intel Xeon).", "r²SCAN relaxation in a fixed cell, 2 runs (spin-polarised, cell with vacuum): 9 s (72 atoms, 36 k-points, 6 steps) and 11 s (54 atoms, 32 k-points, 11 steps) on one H100 GPU.", "r²SCAN single point, 3 runs (spin-polarised): from 40 s (18 atoms, 1,008 k-points) to 3.1 min (36 atoms, 144 k-points, cell with vacuum) on 16 vCPUs, summing to 6.1 min.", "r²SCAN single point, 2 runs (spin-polarised): 4.1 min (36 atoms, 567 k-points) and 5.0 min (18 atoms, 1,008 k-points) on 4 vCPUs (Intel Xeon).", "r²SCAN single point (54 atoms, 72 k-points, spin-polarised, cell with vacuum): 8 s on one H100 GPU.", "Together these used 8.6 vCPU-hours and 29 s of an H100.", "These runs were for 4 cuts of its faces together."]}}